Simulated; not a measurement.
{"formula": "AgAuGa", "space_group": "P-6m2", "property": "relaxed structure and formation energy", "method": {"name": "r²SCAN", "program": "dft", "known_error": "On alloys and other crystals with few anions or none in our tests, it missed measured formation enthalpies by 0.05 eV per atom and volumes by 1.5% on average. Its competing phases and elements may have used any of our builds. Put on one zero, their energies agreed within 0.13 meV per atom in nine of ten, but about one magnetic run in fifty ended in another state."}, "notes": ["A learned potential took the relaxation's first steps, and DFT finished it. No distortion of lower symmetry was looked for, except any that an order of spins or orbitals brings, so the crystal may be unstable against one.", "The values with spin–orbit coupling rest on a further run, with no atom moved. All the others leave it out.", "The hull is built from a list of measured and predicted phases of these elements, in the same method. Most of those were relaxed by a learned potential and then loosely by DFT, which in a few left the potential's cell as it was.", "In our tests the cohesive energies of 22 transition metals missed by 0.4 eV per atom on average, and a compound carries its elements' errors in proportion.", "The states at the Fermi level are averaged over about 0.1 eV.", "The formation energy is relative to fcc Ag, fcc Au and α-Ga.", "Our list of phases has no other structure of this formula, so none was compared."], "structure": {"cell": {"a": 4.492, "c": 2.952}, "sites": [["Ag", "1a", 0, 0, 0], ["Au", "1d", "1/3", "2/3", 0.5], ["Ga", "1f", "2/3", "1/3", 0.5]], "relaxed_in": "r²SCAN", "before_relaxation": {"source": "a calculated one from the Alexandria database", "space_group": "P-6m2", "cell": {"a": 4.535, "c": 2.997}, "sites": [["Ag", "1a", 0, 0, 0], ["Au", "1d", "1/3", "2/3", 0.5], ["Ga", "1f", "2/3", "1/3", 0.5]]}}, "values": {"formation_energy_eV_per_atom": -0.096, "energy_above_hull_meV_per_atom": 54, "cohesive_energy_eV_per_atom": 3.14, "band_gap_eV": 0.0, "states_at_fermi_level_per_eV_per_atom": 0.3, "unenhanced_sommerfeld_coefficient_mJ_per_K2_per_mol_of_atoms": 0.72, "density_g_per_cm3": 12.06, "volume_Å3_per_atom": 17.2, "magnetic_order": "none", "formation_energy_with_spin_orbit_eV_per_atom": -0.103, "band_gap_with_spin_orbit_eV": 0.0, "states_at_fermi_level_with_spin_orbit_per_eV_per_atom": 0.3, "dimensions_of_bonding": 3, "is_polar": false, "nearest_neighbours_Å": {"Au–Ga": 2.59, "Ag–Ag": 2.95}, "neighbours": {"Ag": "2 Ag at 2.95 Å, 6 Au at 2.98 Å and 6 Ga at 2.98 Å", "Au": "3 Ga at 2.59 Å, 2 Au at 2.95 Å and 6 Ag at 2.98 Å", "Ga": "3 Au at 2.59 Å, 2 Ga at 2.95 Å and 6 Ag at 2.98 Å"}, "lowest_mixture_of_other_formulas": [{"formula": "Ag3Au", "space_group": "Pm-3m", "share_of_atoms": 0.444, "formation_energy_eV_per_atom": -0.059, "structure_is_from": "the Materials Project"}, {"formula": "AuGa2", "space_group": "Fm-3m", "share_of_atoms": 0.333, "formation_energy_eV_per_atom": -0.225, "structure_is_from": "the Materials Project"}, {"formula": "AuGa", "space_group": "Pnma", "share_of_atoms": 0.222, "formation_energy_eV_per_atom": -0.219, "structure_is_from": "the Materials Project"}], "energy_above_that_mixture_meV_per_atom": 54}, "notes_on_the_results": {"notes": ["No lower state came from starting with parallel spins."]}, "run_times": {"relaxation_and_ground_state": ["The learned potential PET-MAD, first guess at the structure, which DFT may not use (3 atoms): 9 s on 4 vCPUs (Intel Xeon).", "r²SCAN single point, 4 runs (3 atoms): from 5 s (768 k-points, light settings) to 9 s (768 k-points, spin-polarised, light settings) on 4 vCPUs (AMD EPYC), summing to 28 s.", "r²SCAN relaxation (3 atoms, 972 k-points, 5 steps): 13 s on 4 vCPUs (AMD EPYC).", "r²SCAN relaxation (3 atoms, 4,950 k-points, 6 steps): 14 s on 16 vCPUs (AMD EPYC).", "r²SCAN single point with band energies (3 atoms, 1,053 k-points, bands at 336 k-points): 13 s on 4 vCPUs (AMD EPYC).", "r²SCAN single point with density of states (3 atoms, 3,211 k-points): 16 s on 4 vCPUs (AMD EPYC).", "r²SCAN+SOC single point with density of states (3 atoms, 3,211 k-points): 18 s on 16 vCPUs (AMD EPYC).", "Together these used 14 vCPU-minutes."]}}